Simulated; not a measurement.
{"formula": "Ti2(SO4)3", "space_group": "P-1", "property": "dielectric response", "method": {"name": "r²SCAN+U (U = 1.4 eV on Ti) finite displacements for the vibrations and the Born charges, by forces and Berry phases, and HSE06 perturbation theory for the electronic permittivity, at 0 K, in its magnetic order", "program": "dft", "known_error": "In our tests of this method on magnetic insulators in which HSE06 gave a value, most of them with a U, the electronic permittivity was typically 5% from the measured one (12 crystals, whose mean errors reached 10%), and the static one typically 7% (15, many measured at room temperature, whose mean errors reached 21%)."}, "notes": ["Perturbation theory here doesn't take r²SCAN with spin, so the electronic permittivity is HSE06's, on the same structure.", "The indices and the reflectance, at normal incidence, hold well below the gap and above the vibrations, and the polarisability is by Clausius and Mossotti's relation. A single permittivity is a mean over directions, and the single index and the reflectance follow from the mean electronic permittivity. The principal indices are listed lowest first, and the birefringence is their spread.", "Tensors have x along a and y in the plane of a and b, and a Born tensor is that of the atom at its site's listed position, with a row for each direction of the field. An element's sites are numbered in the structure's order.", "The listed frequencies are harmonic, at Γ and transverse, with each degenerate set given once. Stability away from Γ wasn't calculated.", "The remaining notes are on the crystal's structure and ground state.", "r²SCAN+U can choose the wrong magnetic order, or give one to a crystal that really has none.", "A U can give moments to a compound with one d electron that really has none, as it does the metal SrVO₃, and VO₂, whose ions really pair.", "With a U, an order of the d orbitals can distort a crystal far more than it really does."], "caution": "The crystal's structure or ground state is in some doubt; see the notes after the results.", "structure": {"cell": {"a": 8.4, "b": 8.406, "c": 8.924, "alpha": 62.94, "beta": 62.1, "gamma": 60.76}, "sites": [["Ti", "2i", 0.1438, 0.1425, 0.068], ["Ti", "2i", 0.3526, 0.3543, 0.4474], ["S", "2i", 0.0325, 0.4677, 0.2471], ["S", "2i", 0.2524, 0.9631, 0.7497], ["S", "2i", 0.4512, 0.7551, 0.2557], ["O", "2i", 0.02, 0.62, 0.0794], ["O", "2i", 0.1136, 0.2809, 0.2156], ["O", "2i", 0.1171, 0.893, 0.762], ["O", "2i", 0.1598, 0.4769, 0.3101], ["O", "2i", 0.1601, 0.5143, 0.6202], ["O", "2i", 0.2042, 0.9848, 0.9234], ["O", "2i", 0.2339, 0.1514, 0.6142], ["O", "2i", 0.2622, 0.8891, 0.2363], ["O", "2i", 0.3949, 0.2007, 0.907], ["O", "2i", 0.4511, 0.83, 0.7054], ["O", "2i", 0.465, 0.7685, 0.4083], ["O", "2i", 0.4657, 0.5593, 0.2892]], "relaxed_in": "r²SCAN+U (U = 1.4 eV on Ti)", "starting_structure": "a calculated one from the Materials Project"}, "values": {"static_permittivity": 7.37, "electronic_permittivity": 2.72, "ionic_permittivity": 4.66, "refractive_index": 1.65, "principal_refractive_indices": [1.638, 1.644, 1.664], "birefringence": 0.027, "reflectance_below_the_gap": 0.06, "electronic_polarisability_Å3_per_formula_unit": 20.2, "static_permittivity_tensor": [[7.64, 0.45, -0.03], [0.45, 7.43, 0.17], [-0.03, 0.17, 7.05]], "electronic_permittivity_tensor": [[2.71, 0.03, 0.01], [0.03, 2.75, 0], [0.01, 0, 2.69]], "born_charges_e": [{"site": "Ti1", "mean": 4.24, "tensor": [[3.99, -0.03, 0.1], [0.57, 4.48, 0.27], [0.33, 0.38, 4.24]]}, {"site": "Ti2", "mean": 4.24, "tensor": [[4.33, -0.35, -0.14], [0.71, 4.21, -0.33], [-0.11, -0.25, 4.2]]}, {"site": "S1", "mean": 4.47, "tensor": [[4.46, 0.36, 0.57], [-0.6, 4.71, 0.05], [0.39, 0.96, 4.25]]}, {"site": "S2", "mean": 4.35, "tensor": [[4.13, 0.71, 0.05], [-0.27, 4.58, 0.46], [-0.98, 0.08, 4.34]]}, {"site": "S3", "mean": 4.37, "tensor": [[4.65, 0.69, -0.23], [-0.46, 4.29, -0.37], [0.3, -1.16, 4.17]]}, {"site": "O1", "mean": -1.7, "tensor": [[-1.13, 0.41, -0.61], [0.44, -1.84, 1.07], [-0.47, 0.76, -2.15]]}, {"site": "O2", "mean": -2.03, "tensor": [[-1.24, -0.69, -0.39], [-0.76, -3.38, -0.97], [-0.55, -1.26, -1.47]]}, {"site": "O3", "mean": -1.71, "tensor": [[-2.82, -0.45, 0.67], [-0.53, -1.08, -0.04], [1.0, 0.04, -1.24]]}, {"site": "O4", "mean": -1.89, "tensor": [[-3.29, 0.05, -1.08], [0.19, -0.98, 0.09], [-1.18, -0.03, -1.4]]}, {"site": "O5", "mean": -1.73, "tensor": [[-1.54, 0.45, 0.67], [0.62, -1.66, -0.86], [0.72, -0.84, -1.98]]}, {"site": "O6", "mean": -1.87, "tensor": [[-1.29, -0.7, -0.73], [-0.52, -1.82, -1.18], [-0.51, -1.12, -2.5]]}, {"site": "O7", "mean": -1.81, "tensor": [[-1.17, -0.44, 0.41], [-0.46, -2.15, 1.09], [0.56, 1.11, -2.1]]}, {"site": "O8", "mean": -1.78, "tensor": [[-1.85, 0.92, -0.43], [1.13, -2.17, 0.7], [-0.71, 0.99, -1.32]]}, {"site": "O9", "mean": -1.72, "tensor": [[-2.07, -0.04, 1.32], [0.06, -0.91, -0.04], [1.03, 0.11, -2.17]]}, {"site": "O10", "mean": -1.76, "tensor": [[-1.3, 0.63, 0.25], [0.94, -2.63, -0.82], [0.62, -0.94, -1.36]]}, {"site": "O11", "mean": -1.69, "tensor": [[-2.05, -0.23, -1.13], [-0.02, -0.99, 0.02], [-1.07, -0.01, -2.04]]}, {"site": "O12", "mean": -1.99, "tensor": [[-1.83, -1.29, 0.72], [-1.04, -2.67, 0.85], [0.65, 1.19, -1.46]]}], "infrared_active_frequencies_cm-1": [82, 102, 109, 129, 132, 147, 160, 167, 177, 187, 194, 204, 231, 246, 273, 277, 281, 319, 322, 331, 342, 423, 429, 444, 452, 456, 472, 583, 594, 602, 606, 615, 618, 653, 671, 673, 1033, 1048, 1061, 1063, 1075, 1083, 1090, 1113, 1126, 1159, 1236, 1266], "permittivity_that_each_adds": [0.08, 0.03, 0.09, 0.03, 0.01, 0.11, 0.11, 0.08, 0.02, 0.15, 0.02, 0.26, 0.04, 0.02, 0.02, 0.06, 0.06, 0.8, 0.64, 0.78, 0.29, 0.01, 0.02, 0.0, 0.02, 0.02, 0.02, 0.01, 0.01, 0.0, 0.01, 0.01, 0.01, 0.02, 0.0, 0.01, 0.04, 0.07, 0.03, 0.08, 0.15, 0.06, 0.06, 0.19, 0.02, 0.11, 0.0, 0.0], "other_optical_frequencies_cm-1": [49, 69, 109, 111, 114, 126, 131, 141, 147, 152, 158, 164, 165, 177, 191, 225, 237, 260, 298, 313, 316, 324, 334, 342, 437, 440, 451, 457, 459, 466, 585, 591, 606, 616, 623, 630, 653, 655, 679, 1006, 1048, 1059, 1064, 1075, 1080, 1107, 1115, 1137, 1144, 1169, 1268], "highest_polar_longitudinal_frequency_cm-1": 1288}, "ground_state": {"method": "r²SCAN+U", "program": "dft", "energy_above_hull_meV_per_atom": 9, "magnetic_order": "ferromagnetic", "kind_of_order_is_decided_in_this_method": false}, "notes_on_the_results": {"notes": ["Of the 4.66 that the ions add to the mean permittivity, 0.80 comes from the vibration at 319 cm⁻¹ (kinetic energy 56% Ti and 40% O), 0.78 from that at 331 cm⁻¹ (50% Ti and 48% O) and 0.64 from that at 322 cm⁻¹ (58% Ti and 39% O). The lowest vibration that adds 0.1 or more is at 147 cm⁻¹ (75% O and 19% S), and adds 0.11. The polar vibrations' mean frequency, weighted by what each adds and taken over inverse squares, is 267 cm⁻¹. That leaves out those under 102 cm⁻¹, which together add only 0.08.", "The lowest optical vibration's kinetic energy is 91% O, and the highest one's 60% O and 40% S.", "The structure's symmetry forbids piezoelectricity.", "For comparison, the crystal was relaxed again and calculated wholly in PBEsol, with a U of 4 eV on Ti. Its volume there is 1.0% larger. That gives a mean electronic permittivity of 2.94 and a static one of 7.70, with the lowest vibration at 43 cm⁻¹. That relaxation, and any run in PBEsol with phonons or Berry phases, count in this record's times, but not in its values.", "The remaining notes are on the crystal's structure and ground state.", "The crystal's relaxation began in space group R-3 with 34 atoms in the primitive cell, and didn't keep that symmetry.", "The magnetic order is undecided, since the lowest states are too close to rank with confidence.", "The gap depends on the order: in r²SCAN+U and on the same k-points, another state, with opposed spins and no net moment, has a gap that is 0.07 eV wider."]}, "run_times": {"this_property": ["r²SCAN+U finite-difference Γ-point phonons with their ground state (34 atoms, 48 k-points, spin-polarised): 3.0 h on 16 vCPUs (AMD EPYC).", "r²SCAN+U single point with Berry-phase polarisation, 103 runs (34 atoms, 4×4×4 k-mesh, spin-polarised): 2.9 to 7.0 min each on 16 vCPUs (AMD EPYC), summing to 7.7 h.", "HSE06 single point (34 atoms, 12 k-points, spin-polarised): 13 min on 16 vCPUs (AMD EPYC).", "HSE06 DFPT permittivity and Born charges with their ground state (34 atoms, 12 k-points, spin-polarised): 68 min on 32 vCPUs (AMD EPYC).", "PBEsol+U single point, 3 runs (34 atoms, spin-polarised): from 16 s (3×3×3 k-mesh) to 67 s (100 k-points) on 16 vCPUs (AMD EPYC), summing to 99 s.", "PBEsol+U search for the lowest filling of the orbitals (34 atoms, 8 k-points, spin-polarised, light settings): 3.0 min on 4 vCPUs (AMD EPYC).", "PBEsol+U relaxation (34 atoms, 3×3×3 k-mesh, spin-polarised, 9 steps): 54 s on 16 vCPUs (AMD EPYC).", "PBEsol+U single point with band energies, 3 runs (34 atoms, 100 k-points, spin-polarised): from 48 s (bands at 75 k-points) to 80 s (bands at 122 k-points) on 16 vCPUs (AMD EPYC), summing to 3.0 min.", "PBEsol+U DFPT Γ-point phonons, permittivity and Born charges with their ground state (34 atoms, 48 k-points, 4×4×4 k-mesh for the field's response in a reduced basis, spin-polarised): 4.3 h on 16 vCPUs (AMD EPYC).", "Together these used 281 vCPU-hours."]}}